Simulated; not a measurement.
{"formula": "Pd9AlSn2", "space_group": "P4/mmm", "property": "plasma frequency and Fermi velocity", "method": {"name": "r²SCAN", "program": "The DFT code and BoltzTraP2 26.3.1", "known_error": "In our tests on 28 metals, its plasma frequencies missed the measured ones by 13% in the median and were mostly too high, most of all in the magnets Fe and FeSn, at 1.7 and 2.6 times the measured."}, "notes": ["BoltzTraP2 interpolated the bands from 702 irreducible k-points. The sums over the Fermi surface are at 300 K, without spin–orbit coupling. The plasma frequency is Drude's, unscreened. All electrons are taken to have one mean free path λ, which isn't calculated. Correlations that make electrons heavier are left out."], "structure": {"cell": {"a": 3.967, "c": 11.836}, "sites": [["Pd", "1a", 0, 0, 0], ["Pd", "2e", 0, 0.5, 0.5], ["Pd", "2g", 0, 0, 0.3299], ["Pd", "4i", 0, 0.5, 0.158], ["Al", "1c", 0.5, 0.5, 0], ["Sn", "2h", 0.5, 0.5, 0.3282]], "relaxed_in": "r²SCAN", "starting_structure": "a calculated one from the Alexandria database"}, "values": {"plasma_frequency_eV": 3.48, "rms_fermi_velocity_1e5_m_per_s": 3.36, "resistivity_times_mean_free_path_1e-16_ohm_m2": 16.0, "lowest_plasma_frequency_eV": 3.29, "highest_plasma_frequency_eV": 3.57, "resistivity_times_mean_free_path_along_best_axis_1e-16_ohm_m2": 15.8, "resistivity_times_mean_free_path_along_worst_axis_1e-16_ohm_m2": 16.4}, "ground_state": {"method": "r²SCAN", "program": "dft", "energy_above_hull_meV_per_atom": 23, "magnetic_order": "none"}, "notes_on_the_results": {"notes": ["The plasma frequency is 3.57 eV in the ab plane and 3.29 along c, with a root mean square of 3.48. On their own k-mesh, these sums have 0.64 states per eV and atom at the Fermi level.", "The resistivity times λ is 15.8 × 10⁻¹⁶ Ω m² in the ab plane and 16.4 along c, with a harmonic mean of 16.0."]}, "run_times": {"this_property": ["r²SCAN single point with band energies (12 atoms, 256 k-points, bands at 56 k-points): 25 s on 4 vCPUs (Intel Xeon).", "r²SCAN single point with band energies, 6 runs (12 atoms, 256 k-points): from 15 s (bands at 126 k-points) to 29 s (bands at 320 k-points) on 16 vCPUs (AMD EPYC), summing to 2.3 min.", "BoltzTraP2, band interpolation and Boltzmann transport, 4 runs (12 atoms): from 4 s (11 bands, 56 irreducible k-points) to 8 s (10 bands, 702 irreducible k-points) on 4 vCPUs (AMD EPYC), summing to 22 s.", "Together these used 40 vCPU-minutes."]}}